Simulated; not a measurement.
{"formula": "MgAu", "space_group": "Pm-3m", "property": "phonon-limited electrical resistivity", "method": {"name": "Harmonic phonons and their coupling to the electrons by linear response in r²SCAN, without spin–orbit coupling, and then the Boltzmann equation, whose result our own script scales to the converged plasma energy", "program": "dft", "known_error": "In our tests it gave 0.35 to 1.6 times the measured resistivities of 37 compounds, and typically 0.85 times."}, "notes": ["The mesh of phonons stands for a supercell 14 Å wide. The electrons' smearing of 0.4 eV, with which the phonons were calculated, can hide a weak charge-density wave. For the sums over the Fermi surface, the phonons and their coupling were interpolated onto a much denser mesh.", "The wire is a square one along an edge of the cubic cell, whose walls scatter every electron diffusely. Wires in other directions may differ: in our two tests on cubic metals, they gave up to 7% more in NiAl, and about twice as much in ReO₃.", "Spin–orbit coupling is left out, which may matter with Au.", "In our tests on 20 superconductors, λ in r²SCAN was typically 1.5 times the value inferred from experiment."], "caution": "Some of these results are doubtful; see the notes after them.", "values": {"resistivity_300K_microohm_cm": 5.8, "resistivity_rise_300K_percent_per_K": 0.34, "resistivity_77K_microohm_cm": 1.3, "resistivity_of_8nm_wire_along_best_of_three_axes_300K_microohm_cm": 15, "current_weighted_mean_free_path_300K_nm": 16, "drude_lifetime_300K_fs": 10, "electronic_thermal_conductivity_by_wiedemann_franz_300K_W_per_m_K": 130, "plasma_energy_eV": 9.0, "root_mean_square_fermi_speed_1e6_m_per_s": 1.43, "states_of_both_spins_at_fermi_level_per_eV_per_atom": 0.26, "electron_phonon_coupling_lambda": 0.39, "transport_electron_phonon_coupling": 0.43, "phonon_energy_below_which_half_of_the_transport_coupling_lies_meV": 6.7, "phonon_energy_below_which_half_of_the_resistivity_at_77K_lies_meV": 6.5}, "structure": {"cell": {"a": 3.271}, "sites": [["Mg", "1a", 0, 0, 0], ["Au", "1b", 0.5, 0.5, 0.5]], "relaxed_in": "r²SCAN", "starting_structure": "a measured one from the Crystallography Open Database"}, "ground_state": {"method": "r²SCAN", "program": "dft", "energy_above_hull_meV_per_atom": 0, "magnetic_order": "none"}, "notes_on_the_results": {"notes": ["In μΩ cm, the resistivity is 1207 times the transport coupling, λ_tr, over the square of the plasma energy in eV, times 0.98 for how fully 300 K excites the phonons, and times 0.93 for the rest: the current favours the states that scatter least, and the bands change within kT of the Fermi level. The rise with temperature and the value at 77 K are by Ziman's formula, which at 77 K lay 10 to 80% above the full Boltzmann equation in our tests.", "The mean free path isn't scaled to the converged plasma energy, and its convergence with the mesh for the Fermi surface wasn't checked. With an eighth of the points on the mesh for the Fermi surface, the resistivity comes out within 1%, and the wire's differs by 6%. The full mesh's density of states is within 3% of the converged one. The phonons' own mesh wasn't refined. At q = (0.5, 0, 0) and q = (0.5, 0.5, 0) in the reciprocal axes of the cell that is given, where a distortion would double the primitive cell, the phonons are merely interpolated, so an instability there could be missed.", "The remaining notes are on the crystal's structure and ground state.", "Learned potentials relaxed some other structures of this formula and put them higher, and DFT didn't calculate them, so one may still be lower."]}, "run_times": {"this_property": ["r²SCAN single point (2 atoms, 256 k-points): 5 s on 4 vCPUs (AMD EPYC).", "r²SCAN relaxation, 2 runs (2 atoms, 2 steps): 7 s (2,916 k-points) and 9 s (6,912 k-points) on 4 vCPUs (AMD EPYC).", "r²SCAN DFPT electron–phonon coupling with its ground state, Boltzmann resistivity and Eliashberg equations (2 atoms, 1,458 k-points, 54-point q-mesh, 35,152-point fine k- and q-mesh): 4.2 min on 16 vCPUs (AMD EPYC).", "Together these used 68 vCPU-minutes."]}}